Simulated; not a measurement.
{"formula": "Lu6Ge4O17", "space_group": "P2/c", "property": "phonon spectrum", "method": {"name": "harmonic phonons by finite displacements in r²SCAN", "program": "The DFT code for the forces and phonopy 4.13 for the interpolation, with our own scripts for the force constants and sums", "known_error": "In our tests of r²SCAN on insulators without moments, the highest optical frequency at Γ, without any longitudinal shift, was typically 1.3% from the measured one (91 crystals) and the entropy at 298 K 1.2% (62), with nine in ten within about 6 and 4%, but one soft polar mode was 30% too low."}, "notes": ["The force constants are from frozen waves at 8 distinct wavevectors, on a superlattice that is at least 13 Å across.", "The LO–TO splitting is from Born charges and ε∞ found by perturbation theory with r²SCAN.", "The optical frequencies at Γ are without the shift of the longitudinal modes.", "The sums over the modes are given whether or not the crystal survives to each temperature, and leave out anharmonicity and thermal expansion.", "An instability between the calculated wavevectors could be missed, as could a weak one to a uniform strain.", "The Debye temperature is that of a Debye spectrum with the same mean frequency, and can lie far from the usual one, which rests on the sound waves.", "The dispersion's lines are in the reciprocal axes of the conventional cell, and run from Γ up to the wave that doubles the primitive cell. A point with * is interpolated, which is least sure for the lowest branches, and can make a real mode imaginary. At ζ = 0 the longitudinal modes have their shift for that direction. Only the lowest and the highest modes are listed, and … stands for the rest.", "Wavevectors q are in the reciprocal axes of the conventional cell.", "The remaining notes are on the crystal's structure and ground state.", "The gap in r²SCAN is typically 20 to 30% too narrow, by our tests."], "structure": {"cell": {"a": 10.89, "b": 6.868, "c": 10.528, "beta": 111.58}, "sites": [["Lu", "4g", 0.073, 0.1617, 0.4266], ["Lu", "4g", 0.3304, 0.4053, 0.6946], ["Lu", "4g", 0.4515, 0.2533, 0.0256], ["Ge", "4g", 0.117, 0.3613, 0.8967], ["Ge", "4g", 0.2764, 0.0761, 0.229], ["O", "2e", 0, 0.5296, 0.25], ["O", "4g", 0.0549, 0.1558, 0.9488], ["O", "4g", 0.1286, 0.1426, 0.2482], ["O", "4g", 0.1461, 0.4477, 0.5128], ["O", "4g", 0.2573, 0.1122, 0.6119], ["O", "4g", 0.2597, 0.3239, 0.8623], ["O", "4g", 0.344, 0.2764, 0.1722], ["O", "4g", 0.4005, 0.0222, 0.3872], ["O", "4g", 0.4855, 0.4229, 0.6126]], "relaxed_in": "r²SCAN", "starting_structure": "a measured one from the Crystallography Open Database"}, "values": {"has_imaginary_modes": false, "highest_frequency_cm-1": 893, "optical_frequencies_at_gamma_cm-1": [44, 57, 63, 67, 71, 75, 75, 79, 82, 83, 88, 89, 91, 92, 102, 104, 105, 107, 107, 108, 114, 120, 120, 123, 124, 124, 126, 128, 130, 133, 136, 145, 151, 154, 155, 157, 161, 161, 165, 166, 168, 170, 174, 174, 180, 187, 188, 188, 192, 193, 195, 199, 207, 211, 212, 214, 217, 218, 222, 227, 228, 237, 241, 256, 261, 264, 271, 272, 274, 277, 279, 280, 284, 284, 290, 291, 293, 297, 300, 302, 311, 313, 313, 322, 324, 328, 329, 333, 347, 351, 351, 368, 378, 379, 389, 396, 399, 400, 405, 410, 410, 415, 416, 416, 432, 433, 433, 435, 455, 455, 456, 456, 459, 463, 464, 472, 476, 482, 487, 491, 506, 521, 524, 534, 549, 550, 576, 590, 607, 708, 717, 727, 728, 731, 731, 737, 741, 752, 756, 760, 765, 769, 779, 780, 790, 790, 791, 799, 803, 804, 808, 809, 819, 822, 829, 830, 838, 885, 889], "highest_longitudinal_frequency_at_gamma_cm-1": 893, "frequencies_at_zone_boundary_cm-1": {"q = (1/2, 0, 1/2)": [34, 34, 43, 43, 57, 57, 64, 64, 73, 73, 80, 80, 86, 86, 90, 90, 96, 96, 100, 100, 104, 104, 115, 115, 121, 121, 123, 123, 125, 125, 135, 135, 137, 137, 147, 147, 148, 148, 159, 159, 163, 163, 167, 167, 174, 174, 183, 183, 187, 187, 191, 191, 194, 194, 204, 204, 215, 215, 217, 217, 225, 225, 227, 227, 236, 236, 263, 263, 266, 266, 271, 271, 278, 278, 283, 283, 286, 286, 290, 290, 298, 298, 308, 308, 316, 316, 318, 318, 331, 331, 343, 343, 351, 351, 381, 381, 384, 384, 391, 391, 406, 406, 413, 413, 422, 422, 425, 425, 438, 438, 447, 447, 451, 451, 462, 462, 466, 466, 474, 474, 492, 492, 501, 501, 515, 515, 544, 544, 584, 584, 599, 599, 711, 711, 727, 727, 735, 735, 745, 745, 756, 756, 765, 765, 775, 775, 788, 788, 795, 795, 806, 806, 808, 808, 814, 814, 830, 830, 838, 838, 888, 888], "q = (0, 0, 1/2)": [35, 35, 53, 53, 54, 54, 67, 67, 76, 76, 79, 79, 85, 85, 93, 93, 96, 96, 98, 98, 100, 100, 116, 116, 122, 122, 123, 123, 125, 125, 129, 129, 139, 139, 148, 148, 153, 153, 161, 161, 164, 164, 166, 166, 172, 172, 177, 177, 188, 188, 188, 188, 199, 199, 203, 203, 209, 209, 216, 216, 225, 225, 231, 231, 232, 232, 261, 261, 269, 269, 274, 274, 276, 276, 285, 285, 288, 288, 290, 290, 301, 301, 308, 308, 311, 311, 324, 324, 335, 335, 340, 340, 348, 348, 377, 377, 390, 390, 393, 393, 404, 404, 414, 414, 418, 418, 426, 426, 443, 443, 448, 448, 459, 459, 460, 460, 463, 463, 472, 472, 495, 495, 502, 502, 522, 522, 542, 542, 577, 577, 598, 598, 716, 716, 729, 729, 732, 732, 743, 743, 754, 754, 770, 770, 776, 776, 791, 791, 796, 796, 801, 801, 805, 805, 814, 814, 830, 830, 832, 832, 890, 890], "q = (1/2, 0, 0)": [37, 40, 44, 45, 50, 66, 70, 76, 76, 78, 79, 79, 79, 80, 84, 89, 95, 100, 101, 102, 111, 111, 112, 114, 116, 120, 122, 123, 124, 126, 129, 132, 134, 135, 139, 147, 148, 156, 160, 160, 162, 165, 168, 173, 176, 177, 181, 182, 182, 187, 189, 190, 192, 195, 198, 206, 209, 213, 216, 216, 220, 228, 229, 237, 238, 252, 262, 263, 263, 267, 272, 273, 276, 280, 281, 286, 286, 287, 290, 292, 297, 300, 301, 306, 311, 317, 325, 327, 331, 331, 335, 339, 348, 358, 370, 379, 389, 394, 395, 396, 400, 408, 409, 414, 415, 417, 420, 432, 435, 436, 446, 450, 453, 456, 457, 464, 468, 473, 477, 478, 483, 487, 504, 508, 515, 516, 534, 547, 576, 584, 589, 608, 711, 722, 730, 731, 732, 736, 744, 744, 754, 758, 763, 764, 772, 778, 780, 788, 794, 795, 803, 806, 806, 807, 815, 824, 829, 830, 837, 840, 889, 890], "q = (0, 1/2, 0)": [49, 56, 59, 62, 77, 77, 78, 78, 84, 87, 88, 90, 93, 94, 97, 98, 101, 102, 106, 107, 108, 110, 110, 115, 122, 124, 127, 128, 135, 138, 138, 140, 143, 144, 148, 151, 152, 156, 157, 157, 161, 163, 165, 167, 171, 173, 173, 179, 180, 185, 190, 196, 198, 202, 205, 206, 206, 209, 210, 213, 213, 220, 227, 229, 236, 241, 254, 260, 263, 263, 265, 271, 273, 280, 281, 281, 281, 287, 287, 292, 293, 309, 310, 313, 314, 316, 329, 330, 335, 335, 340, 353, 359, 360, 366, 377, 386, 393, 394, 400, 403, 405, 410, 413, 414, 417, 423, 427, 430, 438, 441, 446, 447, 451, 454, 458, 464, 469, 475, 481, 490, 494, 497, 505, 514, 522, 550, 550, 553, 577, 598, 611, 706, 712, 724, 731, 737, 742, 744, 749, 752, 759, 760, 765, 779, 781, 784, 787, 798, 799, 803, 804, 806, 810, 810, 829, 831, 832, 832, 854, 885, 887], "q = (1/2, 1/2, 0)": [56, 59, 65, 67, 77, 78, 78, 79, 83, 86, 88, 88, 90, 93, 96, 97, 98, 99, 102, 112, 114, 117, 120, 120, 124, 124, 128, 129, 132, 135, 140, 140, 141, 145, 145, 147, 155, 156, 157, 160, 161, 163, 164, 165, 167, 169, 177, 177, 186, 186, 186, 187, 197, 198, 199, 199, 204, 208, 210, 214, 215, 220, 227, 234, 236, 246, 250, 263, 264, 266, 268, 269, 271, 271, 275, 280, 283, 286, 292, 296, 298, 309, 313, 314, 317, 324, 324, 325, 336, 337, 340, 349, 358, 360, 366, 384, 385, 390, 397, 401, 403, 404, 405, 410, 414, 421, 428, 429, 430, 435, 441, 448, 449, 450, 452, 458, 460, 461, 479, 484, 488, 492, 494, 500, 517, 535, 546, 552, 562, 579, 585, 611, 708, 710, 725, 732, 742, 742, 744, 751, 754, 758, 758, 764, 772, 774, 793, 793, 796, 798, 801, 803, 807, 807, 817, 821, 830, 831, 843, 850, 885, 887], "q = (1/2, 1/2, 1/2)": [59, 59, 65, 65, 74, 74, 80, 80, 81, 81, 85, 85, 92, 92, 98, 98, 100, 100, 106, 106, 111, 111, 121, 121, 127, 127, 131, 131, 134, 134, 138, 138, 141, 141, 148, 148, 152, 152, 154, 154, 161, 161, 165, 165, 173, 173, 181, 181, 185, 185, 186, 186, 193, 193, 200, 200, 214, 214, 218, 218, 224, 224, 224, 224, 237, 237, 257, 257, 260, 260, 268, 268, 270, 270, 279, 279, 286, 286, 294, 294, 305, 305, 313, 313, 322, 322, 327, 327, 333, 333, 344, 344, 352, 352, 383, 383, 386, 386, 396, 396, 399, 399, 412, 412, 418, 418, 424, 424, 435, 435, 447, 447, 450, 450, 456, 456, 461, 461, 477, 477, 495, 495, 497, 497, 523, 523, 552, 552, 566, 566, 600, 600, 708, 708, 728, 728, 738, 738, 748, 748, 758, 758, 766, 766, 778, 778, 785, 785, 797, 797, 802, 802, 807, 807, 812, 812, 830, 830, 851, 851, 886, 886], "q = (0, 1/2, 1/2)": [65, 65, 67, 67, 74, 74, 77, 77, 84, 84, 87, 87, 94, 94, 96, 96, 97, 97, 109, 109, 116, 116, 118, 118, 123, 123, 126, 126, 130, 130, 140, 140, 145, 145, 147, 147, 152, 152, 158, 158, 162, 162, 169, 169, 171, 171, 173, 173, 180, 180, 190, 190, 196, 196, 201, 201, 210, 210, 217, 217, 223, 223, 227, 227, 231, 231, 259, 259, 265, 265, 268, 268, 272, 272, 279, 279, 290, 290, 293, 293, 305, 305, 316, 316, 318, 318, 321, 321, 333, 333, 342, 342, 354, 354, 384, 384, 388, 388, 394, 394, 402, 402, 413, 413, 415, 415, 428, 428, 432, 432, 442, 442, 449, 449, 458, 458, 470, 470, 479, 479, 491, 491, 498, 498, 521, 521, 546, 546, 569, 569, 600, 600, 711, 711, 727, 727, 743, 743, 744, 744, 754, 754, 766, 766, 772, 772, 793, 793, 797, 797, 801, 801, 808, 808, 818, 818, 830, 830, 846, 846, 886, 886]}, "dispersion_cm-1": {"(ζ, 0, 0)": {"ζ = 0": [0, 0, 0, 44, 57, 63, 67, 71, 75, 75, 79, 82, 83, 88, 89, 91, 92, "…", 830, 838, 839, 889, 890], "ζ = 1/4*": [22, 23, 42, 43, 55, 61, 65, 70, 75, 76, 80, 80, 82, 84, 86, "…", 830, 837, 839, 889, 890], "ζ = 1/2": [37, 40, 44, 45, 50, 66, 70, 76, 76, 78, 79, 79, 79, 80, 84, "…", 830, 837, 840, 889, 890]}, "(0, ζ, 0)": {"ζ = 0": [0, 0, 0, 44, 57, 63, 67, 71, 75, 75, 79, 82, 83, 88, 89, 91, 93, 103, "…", 830, 831, 838, 885, 889], "ζ = 1/4*": [27, 33, 64, 67, 71, 72, 73, 75, 78, 81, 81, 86, 86, 90, 94, "…", 830, 833, 848, 885, 888], "ζ = 1/2": [49, 56, 59, 62, 77, 77, 79, 79, 84, 87, 88, 90, 93, 94, 97, 98, "…", 832, 832, 854, 885, 887]}, "(0, 0, ζ)": {"ζ = 0": [0, 0, 0, 44, 57, 63, 67, 71, 75, 76, 79, 82, 83, 88, 89, 91, 92, "…", 829, 830, 838, 889, 892], "ζ = 1/4*": [19, 28, 38, 44, 56, 57, 69, 72, 74, 78, 79, 82, 83, 86, 91, "…", 830, 830, 837, 890, 892], "ζ = 1/2": [35, 35, 53, 53, 54, 54, 67, 67, 76, 76, 79, 79, 85, 85, 93, 93, 96, 96, 99, 99, 100, 100, 116, 116, 122, 122, 123, 123, 125, 125, "…", 805, 805, 814, 814, 830, 830, 833, 833, 890, 890]}}, "density_of_states": {"bin_width_cm-1": 50, "percent_of_modes": [1, 10, 11, 11, 7, 9, 7, 5, 7, 7, 3, 2, 1, 0, 5, 6, 6, 1]}, "mean_frequency_cm-1": 364, "mean_frequency_by_element_cm-1": {"Lu": 135, "Ge": 309, "O": 458}, "debye_temperature_of_the_mean_frequency_K": 698, "widest_gap_cm-1": 95, "branch_groups": [{"branches": 132, "range_cm-1": [0, 611], "kinetic_energy_percent": {"O": 57, "Lu": 27, "Ge": 16}}, {"branches": 28, "range_cm-1": [706, 854], "kinetic_energy_percent": {"O": 89, "Ge": 11}}, {"branches": 2, "range_cm-1": [885, 893], "kinetic_energy_percent": {"O": 95}}], "zero_point_energy_meV_per_atom": 67.7, "vibrational_free_energy_meV_per_atom": {"50 K": 67, "100 K": 65, "200 K": 55, "298 K": 37, "600 K": -54, "1000 K": -229}, "vibrational_entropy_J_per_K_mol_atoms": {"50 K": 1.7, "100 K": 5.9, "200 K": 14.1, "298 K": 21.0, "600 K": 35.8, "1000 K": 47.8}, "isochoric_heat_capacity_J_per_K_mol_atoms": {"50 K": 3.6, "100 K": 8.7, "200 K": 15.3, "298 K": 18.8, "600 K": 22.9, "1000 K": 24.2}, "isochoric_specific_heat_at_298_K_J_per_g_K": 0.316, "mean_on_site_force_constant_N_per_m": {"Lu": 251, "Ge": 599, "O": 247}, "rms_displacement_along_one_axis_at_298_K_Å": {"Lu": 0.07, "Ge": 0.065, "O": 0.089}, "rms_displacement_along_one_axis_at_0_K_Å": {"Lu": 0.03, "Ge": 0.034, "O": 0.057}, "rms_displacement_by_axis_at_298_K_Å": {"Lu": {"a": 0.07, "b": 0.071, "c": 0.068}, "Ge": {"a": 0.064, "b": 0.064, "c": 0.069}, "O": {"a": 0.091, "b": 0.088, "c": 0.091}}}, "ground_state": {"method": "r²SCAN", "program": "dft", "energy_above_hull_meV_per_atom": 14, "magnetic_order": "none"}, "notes_on_the_results": {"notes": ["The zone's boundary is listed only where a wave doubles the cell. The softest mode there has 70% of its kinetic energy on Lu, 15% on Ge and 15% on O, and moves the atoms mostly along b."]}, "run_times": {"this_property": ["r²SCAN single point, 370 runs: from 17 s (54 atoms, 16 k-points) to 86 s (108 atoms, 8 k-points) on 16 vCPUs, summing to 4.8 h.", "r²SCAN DFPT permittivity and Born charges with their ground state (54 atoms, 18 k-points, further k-points of its own for the field's response): 2.7 min on 16 vCPUs (AMD EPYC).", "phonopy, phonon spectrum and thermal properties from given force constants (54 atoms): 18 s on 4 vCPUs (AMD EPYC).", "phonopy, phonon density of states from given force constants (54 atoms): 7 s on 4 vCPUs (AMD EPYC).", "phonopy, phonon dispersion from given force constants (54 atoms): 4 s on 4 vCPUs (AMD EPYC).", "Together these used 78 vCPU-hours."]}}